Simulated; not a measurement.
{"formula": "Li2HgSnSe4", "space_group": "I-42m", "property": "band gap", "method": {"name": "HSE06, without phonons or spin–orbit coupling, but for the values that name the coupling", "program": "dft", "known_error": "In our tests on 150 semiconductors to which it gave 1 to 4 eV, HSE06 missed the measured gap by 0.3 eV on average, and was up to about 1 eV too narrow in ionic ones."}, "notes": ["The change that spin–orbit coupling makes to the gap is from HSE06 made self-consistent with it.", "In our tests on 16 gaps under 4 eV, HSE06 with the coupling was 0.2 eV narrower than measured on average, and it can be 1 eV narrower in an ionic crystal."], "values": {"band_gap_eV": 1.78, "gap_type": "direct", "valence_top_at": "Γ", "conduction_bottom_at": "Γ", "least_direct_gap_eV": 1.78, "band_gap_with_spin_orbit_eV": 1.64, "least_direct_gap_with_spin_orbit_eV": 1.64}, "measured": ["Measured on Li2HgSnSe4 (Pmn21): band gap 1.93 eV (single crystal)."], "structure": {"cell": {"a": 5.92, "c": 11.741}, "sites": [["Li", "4d", 0, 0.5, 0.25], ["Hg", "2a", 0, 0, 0], ["Sn", "2b", 0, 0, 0.5], ["Se", "8i", 0.2397, 0.2397, 0.3675]], "relaxed_in": "r²SCAN+rVV10", "starting_structure": "a calculated one, made by putting other elements into a structure from the Materials Project or the Crystallography Open Database and relaxing it with the learned potential PET-OMat"}, "ground_state": {"method": "r²SCAN+rVV10", "program": "dft", "energy_above_hull_meV_per_atom": 0, "band_gap_eV": 1.26, "band_gap_with_spin_orbit_eV": 1.15, "magnetic_order": "none"}, "run_times": {"this_property": ["HSE06 single point with band energies, 2 runs (8 atoms): 10 s (16 k-points, bands at 1 k-point) and 20 s (75 k-points, bands at 3 k-points) on 16 vCPUs.", "HSE06+SOC single point with band energies (8 atoms, 16 k-points, bands at 1 k-point): 1.8 min on 16 vCPUs (Intel Xeon).", "Together these used 36 vCPU-minutes."]}}